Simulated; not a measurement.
{"material": "amorphous SiO₂/largely crystalline HfO₂ with an oxide layer of 50% Ca and 50% V", "family": "dipole layers between amorphous silica and largely crystalline hafnia", "design": {"dopant": "V", "codopant": "Ca", "share": 50}, "added_cations_1e14_per_cm2": {"Ca": 3.63, "V": 3.63}, "method": "Learned potentials made this structure. NEP89 quenched the two films, and PET-MAD relaxed them, and then, with every mass set to 25 u, melted the middle of the stack at 5000 K, held it at 3200 K for 4.5 ps, cooled it to 1400 K in 9 ps and then to 100 K, and relaxed it. r²SCAN at 500 eV (PAW, Γ point, dipole correction) then relaxed it for up to 12 steps, towards 0.12 eV/Å. Atoms tagged 0 stayed where the potentials put them, and those tagged 2 moved as one body. The undoped stacks' and crystalline oxides' values were calculated beforehand in the DFT code, with the same PAW files. A threshold shift is the vacuum step of a blank, which is the same stack with a layer of HfO₂, less this stack's.", "check_against_measurements": "This method missed its check: for six elements, differences between mean shifts were 0.32 V off, where 0.25 was allowed and predicting no change gives 0.44. That supports a large change's direction, and not its size. The other quantities are unchecked. No measured shift was compared for Ca. No measured shift was compared for V.", "limits": "There is no silicon channel, gate metal or fixed charge, and the layer was put at the interface by hand. The potentials have no explicit long-range electrostatics. PET-MAD's energies favour large dipoles more than r²SCAN's do, so it probably exaggerates differences between layers. The slab's free faces can set its gap. The melt's height is fixed by an assumed volume for each oxide, which the added thickness mostly repeats.", "note": "This is one small glass. Its step scatters from glass to glass by 0.6 to 1.2 V, depending on the layer, so only the mean of many is a prediction. A state's shares are as the DFT code divides it among the atoms, and another division would give other shares.", "zero_of_the_shifts": "The blank only adds HfO₂ to HfO₂, which should shift nothing, yet its vacuum step lies 0.26 ± 0.05 V from that of the stack with no layer, for an unknown cause. So the zero of these shifts is unsure by about that much, and those from the blank were mostly more negative than the measured ones.", "threshold_shift_of_all_cells_V": {"mean": -0.454, "standard_error": 0.074, "cells": 126, "mean_from_the_stack_with_no_layer": -0.197}, "r2SCAN": {"vacuum_step_hafnia_less_silica_eV": -2.082, "slab_gap_eV": 1.351, "highest_filled_state_shares": {"Si": 0.04, "O": 0.94, "Hf": 0.0, "Ca": 0.01, "V": 0.0}, "lowest_empty_state_shares": {"Si": 0.0, "O": 0.25, "Hf": 0.04, "Ca": 0.01, "V": 0.7}, "threshold_shift_V": 0.061, "largest_force_left_eV_per_angstrom": 0.09, "dopants": {"Ca": {"effective_coordination_number": 4.16, "oxygen_bond_angstrom": 2.323, "share_of_its_oxygens_on_Si": 0.63, "share_of_its_oxygens_on_Hf": 0.42}, "V": {"effective_coordination_number": 3.91, "oxygen_bond_angstrom": 1.731, "share_of_its_oxygens_on_Si": 0.33, "share_of_its_oxygens_on_Hf": 0.56}}, "Si_O_Si_bridges": 41, "oxygens_on_one_Si": 14, "O_O_bonds": 0}, "structure_from_the_learned_potentials": {"cell_angstrom": [10.5, 10.5, 29.0], "elements": "Si O O Si O O Si O O O O O O O O O O O Si Si O Si O O O O Si Si O O Si O O Si Si O Si O Si Si O O O O Si Si O O O O O O O Si Si O O O Si Si Si O O Si O O O Si O O O Si O Hf Hf O Hf O O O Hf O O Hf O O O O O O Hf Hf Hf O O O O Hf O Hf Hf O O Hf Hf O O Hf O Hf Hf O Hf O Hf O Hf O O O O O Hf O O Hf O O O Hf O O O O O O O O O O O Hf O Hf Ca O V Ca O O Ca O O O O O V O Ca O O O V O V O", "tags": "1101100101110010011011110110010001000101000001111001001000110110100010101112221221122122211212112222111212211222211211112211221211212112212211121111111111111111111111", "positions_angstrom": [[4.119, 10.091, 11.412], [3.17, 6.54, 9.848], [6.627, 9.704, 5.375], [1.229, 0.537, 11.312], [0.094, 0.602, 20.116], [6.718, 4.893, 7.569], [4.509, 2.993, 8.282], [5.873, 2.954, 9.136], [7.6, 8.615, 7.667], [0.727, 9.942, 10.231], [6.017, 6.487, 12.372], [7.102, 10.397, 9.743], [5.556, 5.339, 5.232], [1.045, 4.351, 5.892], [4.031, 9.809, 9.84], [8.348, 3.036, 8.232], [1.243, 9.675, 5.506], [7.668, 4.504, 10.235], [1.723, 6.249, 10.625], [0.204, 8.68, 6.282], [4.7, 8.699, 12.059], [8.408, 3.535, 11.332], [2.618, 10.388, 11.983], [1.299, 4.68, 10.348], [4.457, 6.346, 7.351], [9.296, 0.66, 16.026], [6.26, 7.991, 11.745], [7.862, 9.688, 6.452], [9.864, 2.401, 6.195], [1.831, 6.52, 12.17], [4.021, 10.445, 8.391], [7.293, 3.114, 5.784], [2.915, 6.08, 5.258], [0.787, 3.224, 9.88], [3.371, 5.82, 8.414], [4.822, 3.277, 6.702], [7.117, 3.914, 8.812], [9.003, 8.68, 9.876], [1.555, 5.878, 6.148], [5.535, 5.149, 13.126], [3.652, 4.265, 8.831], [3.831, 10.454, 5.271], [1.917, 5.953, 7.729], [3.85, 1.557, 8.481], [6.113, 4.17, 6.23], [3.318, 2.369, 15.14], [6.51, 7.843, 10.124], [7.317, 8.873, 12.498], [5.057, 0.868, 11.772], [1.891, 1.73, 6.124], [5.171, 9.845, 7.41], [1.608, 1.962, 10.551], [8.015, 0.734, 6.94], [0.844, 2.901, 6.628], [8.225, 4.548, 14.244], [9.223, 9.119, 5.774], [2.683, 10.059, 7.556], [0.941, 3.118, 8.242], [0.063, 8.668, 9.466], [7.461, 8.93, 9.292], [2.395, 0.167, 6.069], [0.653, 7.253, 9.922], [8.488, 6.053, 14.821], [8.362, 2.306, 6.761], [0.096, 0.826, 12.409], [4.749, 7.971, 5.352], [0.517, 7.113, 5.89], [4.431, 6.442, 5.737], [6.618, 4.51, 14.212], [0.293, 8.938, 7.889], [9.818, 3.071, 10.631], [5.069, 9.499, 5.811], [6.239, 9.225, 18.506], [3.764, 3.642, 18.379], [9.655, 9.271, 16.739], [3.804, 9.233, 21.949], [4.921, 7.485, 22.238], [6.286, 0.482, 23.71], [5.078, 5.264, 17.891], [3.802, 5.738, 21.95], [4.919, 0.484, 22.235], [8.891, 3.377, 15.21], [2.344, 4.034, 19.83], [7.585, 9.227, 23.339], [3.804, 2.236, 21.948], [10.429, 7.272, 20.154], [9.054, 5.731, 21.95], [6.33, 2.228, 21.752], [8.729, 0.478, 23.76], [0.017, 7.598, 16.101], [9.042, 5.701, 19.304], [2.336, 9.232, 23.342], [1.614, 5.962, 19.592], [3.48, 3.986, 23.762], [7.565, 4.282, 19.474], [2.578, 5.509, 17.641], [8.729, 3.976, 23.759], [4.918, 3.987, 22.236], [8.734, 7.48, 23.766], [7.581, 2.227, 23.336], [6.478, 2.187, 19.604], [1.736, 2.108, 15.187], [3.771, 3.666, 16.11], [2.333, 2.234, 23.338], [4.114, 5.697, 16.093], [1.037, 3.984, 23.712], [9.055, 9.227, 21.949], [4.275, 9.226, 19.375], [3.934, 1.036, 15.852], [10.173, 7.479, 22.241], [10.169, 3.979, 22.236], [1.084, 9.223, 21.758], [7.584, 5.728, 23.339], [5.033, 2.1, 18.217], [7.581, 9.266, 19.846], [3.485, 7.486, 23.768], [0.84, 2.473, 19.592], [10.025, 2.573, 17.884], [4.009, 9.535, 17.432], [5.097, 0.433, 20.203], [6.332, 9.226, 21.754], [6.292, 7.48, 23.712], [2.609, 0.422, 17.305], [9.305, 9.11, 18.66], [6.287, 3.982, 23.71], [2.333, 5.735, 23.342], [7.459, 2.057, 17.421], [1.08, 2.228, 21.754], [5.053, 3.955, 20.106], [0.863, 9.254, 19.556], [6.331, 5.73, 21.754], [2.621, 6.992, 15.648], [1.082, 5.728, 21.756], [10.264, 4.154, 20.117], [4.96, 7.407, 20.136], [3.479, 0.486, 23.76], [9.053, 2.227, 21.946], [0.985, 9.791, 17.425], [1.042, 7.479, 23.717], [1.038, 0.484, 23.711], [2.398, 7.818, 19.456], [6.063, 5.748, 19.591], [7.689, 7.075, 19.896], [10.169, 0.478, 22.236], [8.32, 0.118, 11.592], [4.258, 5.567, 14.037], [7.539, 6.91, 16.045], [3.132, 7.504, 13.408], [0.734, 5.071, 15.423], [0.209, 5.859, 18.089], [0.279, 2.667, 13.665], [7.774, 0.727, 19.843], [5.391, 3.894, 12.131], [2.217, 2.233, 18.116], [2.549, 10.411, 19.359], [7.839, 8.606, 16.059], [8.931, 2.222, 16.667], [7.521, 2.303, 11.863], [5.887, 0.268, 16.657], [5.877, 6.801, 15.839], [3.933, 2.507, 13.647], [7.962, 6.166, 17.502], [1.122, 6.247, 16.417], [6.29, 1.584, 14.131], [5.546, 2.186, 12.818], [8.898, 4.318, 12.761]]}, "structure_after_r2SCAN": {"cell_angstrom": [10.5, 10.5, 29.0], "elements": "Si O O Si O O Si O O O O O O O O O O O Si Si O Si O O O O Si Si O O Si O O Si Si O Si O Si Si O O O O Si Si O O O O O O O Si Si O O O Si Si Si O O Si O O O Si O O O Si O Hf Hf O Hf O O O Hf O O Hf O O O O O O Hf Hf Hf O O O O Hf O Hf Hf O O Hf Hf O O Hf O Hf Hf O Hf O Hf O Hf O O O O O Hf O O Hf O O O Hf O O O O O O O O O O O Hf O Hf Ca O V Ca O O Ca O O O O O V O Ca O O O V O V O", "tags": "1101100101110010011011110110010001000101000001111001001000110110100010101112221221122122211212112222111212211222211211112211221211212112212211121111111111111111111111", "positions_angstrom": [[4.264, 10.205, 11.37], [3.159, 6.545, 9.852], [6.627, 9.704, 5.375], [1.356, 0.569, 11.327], [0.447, 0.969, 19.712], [6.718, 4.893, 7.569], [4.509, 2.993, 8.282], [5.867, 2.978, 9.162], [7.6, 8.615, 7.667], [0.81, 9.955, 10.275], [6.412, 6.685, 12.327], [7.182, 10.53, 9.665], [5.556, 5.339, 5.232], [1.045, 4.351, 5.892], [4.065, 9.803, 9.836], [8.348, 3.036, 8.232], [1.243, 9.675, 5.506], [7.764, 4.596, 10.142], [1.701, 6.255, 10.612], [0.204, 8.68, 6.282], [4.904, 8.872, 12.076], [8.506, 3.646, 11.23], [2.754, 10.413, 11.987], [1.298, 4.681, 10.35], [4.457, 6.346, 7.351], [9.65, 1.026, 15.624], [6.468, 8.206, 11.745], [7.862, 9.688, 6.452], [9.864, 2.401, 6.195], [1.763, 6.521, 12.158], [4.021, 10.445, 8.391], [7.293, 3.114, 5.784], [2.915, 6.08, 5.258], [0.847, 3.219, 9.86], [3.371, 5.82, 8.414], [4.822, 3.277, 6.702], [7.117, 3.914, 8.812], [9.055, 8.812, 9.871], [1.555, 5.878, 6.148], [5.757, 5.368, 12.956], [3.652, 4.265, 8.831], [3.831, 10.454, 5.271], [1.917, 5.953, 7.729], [3.85, 1.557, 8.481], [6.113, 4.17, 6.23], [3.617, 2.692, 14.856], [6.587, 8.006, 10.128], [7.505, 9.139, 12.463], [5.138, 1.041, 11.592], [1.891, 1.73, 6.124], [5.171, 9.845, 7.41], [1.707, 1.987, 10.543], [8.015, 0.734, 6.94], [0.844, 2.901, 6.628], [8.385, 4.834, 14.058], [9.223, 9.119, 5.774], [2.683, 10.059, 7.556], [0.941, 3.118, 8.242], [0.106, 8.708, 9.47], [7.518, 9.046, 9.258], [2.395, 0.167, 6.069], [0.64, 7.266, 9.907], [8.663, 6.364, 14.536], [8.362, 2.306, 6.761], [0.279, 0.911, 12.459], [4.749, 7.971, 5.352], [0.517, 7.113, 5.89], [4.431, 6.442, 5.737], [6.775, 4.728, 14.122], [0.293, 8.938, 7.889], [9.873, 3.021, 10.583], [5.069, 9.499, 5.811], [6.576, 9.607, 18.1], [4.103, 3.986, 18.027], [9.977, 9.609, 16.305], [4.166, 9.621, 21.541], [5.283, 7.873, 21.83], [6.648, 0.87, 23.302], [5.352, 5.638, 17.506], [4.164, 6.126, 21.541], [5.281, 0.872, 21.827], [9.14, 3.729, 15.023], [2.687, 4.419, 19.471], [7.946, 9.615, 22.93], [4.166, 2.624, 21.539], [10.772, 7.655, 19.746], [9.416, 6.119, 21.542], [6.692, 2.616, 21.344], [9.091, 0.866, 23.352], [0.254, 7.909, 15.64], [9.359, 6.091, 18.942], [2.698, 9.62, 22.934], [1.933, 6.326, 19.183], [3.842, 4.374, 23.354], [7.914, 4.667, 19.066], [2.827, 5.864, 17.273], [9.09, 4.364, 23.351], [5.28, 4.374, 21.827], [9.095, 7.868, 23.358], [7.943, 2.615, 22.928], [6.812, 2.515, 19.209], [2.06, 2.261, 15.053], [4.026, 4.018, 15.781], [2.695, 2.622, 22.929], [4.34, 6.065, 15.759], [1.399, 4.372, 23.303], [9.417, 9.615, 21.541], [4.595, 9.594, 18.947], [4.326, 1.403, 15.532], [10.535, 7.867, 21.833], [10.531, 4.367, 21.828], [1.446, 9.61, 21.35], [7.946, 6.116, 22.93], [5.368, 2.479, 17.839], [7.914, 9.629, 19.447], [3.847, 7.874, 23.36], [1.194, 2.849, 19.216], [10.345, 2.899, 17.564], [4.302, 9.864, 17.008], [5.433, 0.807, 19.792], [6.694, 9.614, 21.346], [6.654, 7.868, 23.304], [2.903, 0.784, 16.872], [9.625, 9.474, 18.225], [6.649, 4.37, 23.302], [2.695, 6.122, 22.933], [7.766, 2.274, 17.119], [1.442, 2.616, 21.346], [5.415, 4.347, 19.71], [1.189, 9.625, 19.131], [6.693, 6.117, 21.345], [2.841, 7.357, 15.329], [1.443, 6.116, 21.348], [10.63, 4.566, 19.712], [5.316, 7.788, 19.721], [3.841, 0.873, 23.352], [9.415, 2.615, 21.538], [1.304, 10.1, 16.995], [1.404, 7.867, 23.309], [1.4, 0.872, 23.303], [2.73, 8.175, 19.057], [6.404, 6.132, 19.159], [8.037, 7.47, 19.558], [10.531, 0.866, 21.828], [8.525, 0.287, 11.428], [4.423, 5.861, 13.729], [7.725, 7.325, 15.7], [3.126, 7.748, 13.109], [1.031, 5.333, 15.069], [0.466, 6.245, 17.676], [0.578, 2.892, 13.528], [8.124, 1.08, 19.525], [5.658, 4.136, 11.936], [2.566, 2.573, 17.786], [2.875, 10.761, 18.928], [8.096, 9.011, 15.698], [9.23, 2.518, 16.383], [7.595, 2.421, 11.743], [6.227, 0.467, 16.179], [6.067, 7.241, 15.478], [4.078, 2.828, 13.319], [8.088, 6.608, 17.197], [1.347, 6.568, 16.033], [6.388, 1.778, 13.917], [5.733, 2.383, 12.567], [9.01, 4.49, 12.583]]}, "run_times": ["melt and quench of 2 cells with the learned potential PET-MAD, 64 runs (166 atoms): 2,355 to 5,177 s each on 4 vCPUs (AMD EPYC, Intel Xeon).", "r²SCAN relaxation, 128 runs (166 atoms): 123 to 894 s each on 16 vCPUs (AMD EPYC, Intel Xeon).", "HSE06 single point, 4 runs (166 atoms): 862 to 1,132 s each on 16 vCPUs (Intel Xeon)."]}